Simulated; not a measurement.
{"formula": "CdAs2", "space_group": "I4_122", "property": "point defect", "of": {"defect": "S on As's site"}, "method": {"name": "r²SCAN+rVV10 supercell at one k-point, searched from several starting structures in PBEsol, corrected for its size, and set against HSE06's band edges", "program": "VASP 6.6.1, with our DFT code for the band edges and the permittivity, and pydefect 0.10.1 for the correction", "known_error": "Twenty donors' levels were 0.15 eV from measured ones on average, but the seven deeper than 0.1 eV were 0.4 off and the worst 1.4; formation energies were 0.5 eV off for Schottky and Frenkel pairs, nearly all in halides, and a like calculation of neutral oxygen vacancies was 0.8 eV off."}, "notes": ["Charges from +1 to −1 were calculated, in a supercell of 48 atoms whose images lie 11.3 Å apart. There, at one mean-value k-point, away from Γ, VASP relaxed nine defect structures with PBEsol, and then, with r²SCAN+rVV10, the best at each charge that the defect held. A relaxation stops, often at its first step in the second functional, once it is predicted to gain under 4 meV more in the first or 8 meV in the second, and that gain is counted. One that runs out of steps may have up to 50 meV left. The size correction (after Kumagai and Oba) uses a static permittivity of 17.2 to 18.6 by axis.", "A DX centre isn't ruled out, since the search has missed that deep state of charge −1 in other such donors. Only the nearest neighbours are listed, so longer bonds may be left out."], "caution": "The crystal's structure or ground state is in some doubt; see the notes after the results.", "values": {"host_band_gap_eV": 0.93, "stable_charges": [1, 0], "further_charges_may_be_stable": true, "transition_levels": [{"charges": "+1/0", "above_valence_band_eV": 0.92, "below_conduction_band_eV": 0.01, "kind": "shallow donor"}], "formation_energy_with_fermi_level_at_valence_band_top_eV": {"+1": 0.53, "0": 1.45, "-1": 3.15}, "formation_energy_with_fermi_level_in_mid_gap_eV": 1.0, "growth_for_these_energies": {"favours_the_defect": "most", "chemical_potentials_from_elements_at_0_K_eV": {"S": -1.18, "As": 0.0}, "in_equilibrium_with": ["elemental As", "solid CdS from the Materials Project"]}}, "structure": {"cell": {"a": 7.981, "c": 4.691}, "sites": [["Cd", "4a", 0, 0, 0], ["As", "8f", 0.4396, 0.25, 0.125]], "relaxed_in": "r²SCAN+rVV10", "starting_structure": "a calculated one from the Materials Project"}, "ground_state": {"method": "r²SCAN+rVV10", "program": "our DFT code", "energy_above_hull_meV_per_atom": 0, "magnetic_order": "none"}, "notes_on_the_results": {"notes": ["Aligned by the mean electrostatic potential, HSE06's valence-band top lies 0.16 eV below r²SCAN+rVV10's, and its conduction-band bottom 0.16 eV above r²SCAN+rVV10's, whose gap is 0.62 eV with the supercell's settings. Unless it is said below, a deep level stays put while those edges move, so its depth changes by that edge's shift.", "The level (+1/0) is shallow: no deeper state of its electron was found by a search that began in PBEsol, and a hydrogen-like model with a calculated band mass of 0.23 free-electron masses binds it by under 0.01 eV. No negative state was found to be stable in the gap (though the crossing (+1/−1) lies only 0.38 eV inside the conduction band).", "At a charge of +1, it has 2 As at 2.32 Å and 2 Cd at 2.84 Å, where As had 2 As at 2.44 Å and 2 Cd at 2.70 Å.", "At a charge of −1 it or the atoms near it can rearrange, but the best such structure that was found misses being stable by 0.76 eV where it comes nearest: it has 1 As at 2.27 Å and 2 Cd at 2.63 Å, where As had 2 As at 2.44 Å and 2 Cd at 2.70 Å, and lies 0.3 Å off the site.", "The remaining notes are on the crystal's structure and ground state.", "At its size, the gap in r²SCAN+rVV10 is typically 20 to 40% too narrow, by our tests, and can be under half the real one."]}, "run_times": {"this_property": ["Our DFT code, r²SCAN single point, 2 runs (6 atoms): 3 s (81 k-points) and 14 s (256 k-points) on 4 vCPUs (AMD EPYC).", "Our DFT code, r²SCAN single point with band energies, 3 runs (6 atoms): from 12 s (160 k-points, bands at 6 k-points) to 20 s (160 k-points, bands at 84 k-points) on 4 vCPUs (AMD EPYC), summing to 46 s.", "Our DFT code, HSE06 single point with band energies (6 atoms, 6×6×6 k-mesh, bands at 3 k-points): 85 s on 16 vCPUs (AMD EPYC).", "Our DFT code, r²SCAN DFPT Γ-point phonons, permittivity and Born charges with their ground state (6 atoms, 160 k-points, 1,215-point k-mesh for the density and further k-points of its own for the field's response): 59 s on 16 vCPUs (AMD EPYC).", "pydefect, finite-size charge corrections, 8 runs: 2 to 3 s each on 4 vCPUs (Intel Xeon), summing to 18 s.", "Its runs, timed or not, include those on the perfect crystal, and any on an element, but not those behind its hull of competing phases."]}}